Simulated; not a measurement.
{"formula": "Na2ZnO2", "space_group": "P2_1/c", "property": "refractive index and optical absorption", "method": {"name": "r²SCAN by independent particles, moved to HSE06's gap, without excitons, local fields, phonons or spin–orbit coupling", "program": "dft", "known_error": "In our tests on 54 crystals with direct gaps over 1.2 eV, it missed the refractive index measured below the gap by 3% on average, while Abbe numbers were about a quarter too high, and absorption near the edge was often only half the measured."}, "notes": ["The onsets share the error of HSE06's gap. In our tests on 31 oxides and halides of Zn, Cd, Ga, In, Ge, Sn or Sb, HSE06's gap was nearly always narrower than the measured one, by 0.55 eV on average.", "The remaining notes are on the crystal's structure and ground state.", "The gap of an oxide of Zn, Cd, In or tetravalent Sn in r²SCAN is often half the real one."], "caution": "The crystal's structure or ground state is in some doubt; see the notes after the results.", "structure": {"cell": {"a": 7.701, "b": 5.951, "c": 5.67, "beta": 95.09}, "sites": [["Na", "4e", 0.0271, 0.2422, 0.0082], ["Na", "4e", 0.3256, 0.6472, 0.9333], ["Zn", "4e", 0.3647, 0.108, 0.8566], ["O", "4e", 0.1489, 0.5345, 0.2529], ["O", "4e", 0.4395, 0.1208, 0.2017]], "relaxed_in": "r²SCAN", "starting_structure": "a calculated one from the Materials Project"}, "values": {"refractive_index_at_long_wavelengths": 1.74, "electronic_permittivity": 3.04, "refractive_index_at_589_nm": 1.8, "refractive_index_at_589_nm_by_polarisation": {"at 26° from c": 1.78, "along b": 1.8, "at 31° from a": 1.83}, "birefringence_at_long_wavelengths": 0.039, "birefringence_at_589_nm": 0.044, "abbe_number": 15, "onset_of_direct_absorption_at_1_per_μm_eV": 3.15, "onset_above_band_gap_eV": 0.03, "onset_of_direct_absorption_at_10_per_μm_eV": 3.75, "direct_absorption_at_589_nm_per_μm": 0, "efficiency_of_an_ideal_solar_cell_0.5_μm_thick_by_direct_absorption_percent": 3.1}, "ground_state": {"method": "r²SCAN", "program": "dft", "energy_above_hull_meV_per_atom": 0, "magnetic_order": "none"}, "notes_on_the_results": {"notes": ["Every transition is moved up by 1.07 eV, which makes the least direct gap 3.12 eV, as in HSE06. That is also its band gap.", "The transition across r²SCAN's least direct gap, at Γ, is allowed: its Kane energy 2|p|²/m is 1.47 eV, as a mean over polarisations. Another strong transition lies only 0.04 eV higher, and isn't counted.", "Some polarisation reaches 1 per μm at 3.12 eV, and at 3.28 eV all of them do, a spread of 0.16 eV. The first polarisation lies at 33° from c and the last at 28° from a, 90° apart.", "Up to 10 eV, the mean ε₂, smoothed, has peaks of 1.5 at 5.9 eV and 2.1 at 8.3 eV.", "Sunlight (AM1.5G) offers 1.3 mA/cm² above the band gap of 3.12 eV, of which a film 500 nm thick on a mirror, with no reflection at its front, absorbs 1.2. With only the radiative loss of a perfect absorber with that gap, a film's efficiency would be 3.1%.", "The remaining notes are on the crystal's structure and ground state.", "Learned potentials relaxed some other structures of this formula and put them higher, and DFT didn't calculate them, so one may still be lower."]}, "run_times": {"this_property": ["HSE06 single point with band energies (20 atoms, 36 k-points, bands at 6 k-points): 18 s on 16 vCPUs (AMD EPYC).", "r²SCAN single point with independent-particle optics, 2 runs (20 atoms, 72 k-points): 22 s (1 k-point for the optics, 29 empty bands) and 7.2 min (58 empty bands) on 4 vCPUs (AMD EPYC).", "Together these used 35 vCPU-minutes."]}}